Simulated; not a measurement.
{"formula": "LiIn", "space_group": "Fd-3m", "property": "relaxed structure and ground state", "method": {"name": "BLYP", "program": "dft", "in_general": "The crystal is relaxed with density functional theory in a plane-wave PAW code, using BLYP, a GGA functional, with spin. DFT starts from a learned potential's guess (PET-MAD or PET-OMat) where that lies near the starting structure, and from the starting structure too where the guess goes far. A few collinear magnetic orders are tried wherever a moment survives, and the relaxation keeps the starting symmetry unless such an order lowers it. All this is at 0 K, for perfectly ordered crystals, without zero-point energy, spin–orbit coupling, a Hubbard U or long-range dispersion forces."}, "values": {"volume_Å3_per_atom": 21.83, "density_g_per_cm3": 4.63, "formation_energy_eV_per_atom": -0.281, "band_gap_eV": 0.0, "magnetic_order": "none"}, "structure": {"origin_choice": 2, "cell": {"a": 7.042}, "sites": [["Li", "8a", 0.125, 0.125, 0.125], ["In", "8b", 0.375, 0.375, 0.375]], "relaxed_in": "BLYP", "starting_structure": "a measured one from the Crystallography Open Database", "before_relaxation": {"space_group": "Fd-3m", "origin_choice": 2, "cell": {"a": 6.786}, "sites": [["Li", "8a", 0.125, 0.125, 0.125], ["In", "8b", 0.375, 0.375, 0.375]]}}, "measured": ["Measured at an unlisted temperature: a = 6.786 Å (Zeitschrift für Physikalische Chemie, Abteilung B: Chemie der Elementarprozesse, Aufbau der Materie 20, 245, 1933; COD 1539527). Cells that old were often given in kX units, and so may be 0.2% too short. The relaxed volume is 11.8% larger."], "notes_on_the_results": {"notes": ["Relaxed LiIn: space group Fd-3m, 4 atoms in the primitive cell, 21.83 Å³ per atom, 4.63 g/cm³", "Neighbours: Li has 4 Li at 3.05 Å and 10 In (4 at 3.05 and 6 at 3.52 Å). In has 10 Li (4 at 3.05 and 6 at 3.52 Å) and 4 In at 3.05 Å.", "Formation energy: −0.281 eV per atom, from bcc Li (space group Im-3m) and tetragonal In (space group I4/mmm).", "Magnetism: no moments survive from a start with parallel spins.", "Band gap (BLYP): none, so it is a metal. Its electrons could fill whole bands, but these overlap the next by at least 1.05 eV. The density of states at the Fermi level, averaged over about 0.1 eV, is 0.21 per eV per atom."]}, "run_times": {"this_calculation": ["BLYP single point, 3 runs (4 atoms): from 2 s (5×5×5 k-mesh, spin-polarised) to 2 s (7×7×7 k-mesh, light settings) on 4 vCPUs (Intel Xeon), summing to 6 s.", "BLYP relaxation, 2 runs (4 atoms): 6 s (8×8×8 k-mesh, 5 steps) and 12 s (14×14×14 k-mesh, 3 steps) on 4 vCPUs (Intel Xeon).", "BLYP single point with band energies (4 atoms, 8×8×8 k-mesh, bands at 96 k-points): 4 s on 4 vCPUs (Intel Xeon).", "Together these used 1.9 vCPU-minutes."]}}